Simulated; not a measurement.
{"formula": "CsCrVCl6", "space_group": "P312", "property": "effective masses", "method": {"name": "r²SCAN+U+rVV10 without spin–orbit coupling or phonons, as the bare bands' conductivity masses, averaged over each edge's carriers at 300 K", "program": "The DFT code and BoltzTraP2 26.3.1"}, "notes": ["A carrier's mass is the harmonic mean over directions.", "The distance to the next band is the least at one k-point, among the states within 0.1 eV of the edge.", "A density-of-states mass is that of one band with both spins which would hold as many carriers.", "The moments are held in their order, which a real crystal may have lost at 300 K. Another order, even of nearly the same energy, can halve or double a heavy mass.", "Values are capped at 50 mₑ. A heavier mass is only rough, and the interpolation's noise can make it far too light.", "These masses can depend strongly on the U, and with the same U two codes differed by a quarter in one of our tests. Real carriers in such a crystal may hop as small polarons, which are left out.", "Coordinates of k are in the reciprocal axes of the conventional cell.", "The remaining notes are on the crystal's structure and ground state.", "In our tests on five chlorides and bromides, the gap in r²SCAN with a U was up to 1.5 eV too narrow.", "r²SCAN+U+rVV10 can choose the wrong magnetic order, or give one to a crystal that really has none."], "caution": "Some of these results are doubtful; see the notes after them.", "values": {"electron_mass_mₑ": 21, "electron_masses_by_direction_mₑ": {"in the ab plane": 21, "along c": 20}, "electron_density_of_states_mass_mₑ": 15, "effective_density_of_conduction_states_at_300_K_per_cm3": 1.5e+21, "conduction_bottom_at": "L", "distance_to_the_next_conduction_band_of_its_spin_eV": 0.0, "distance_to_the_conduction_bottom_of_the_other_spin_eV": 1.37, "hole_mass_mₑ": 49, "hole_masses_by_direction_mₑ": {"in the ab plane": 40, "along c": "over 50"}, "hole_density_of_states_mass_mₑ": 16, "effective_density_of_valence_states_at_300_K_per_cm3": 1.7e+21, "valence_top_at": "M", "distance_to_the_next_valence_band_of_its_spin_eV": 0.0, "distance_to_the_valence_top_of_the_other_spin_eV": 2.32}, "structure": {"cell": {"a": 6.255, "c": 7.824}, "sites": [["Cs", "1a", 0, 0, 0], ["Cr", "1d", "1/3", "2/3", 0.5], ["V", "1f", "2/3", "1/3", 0.5], ["Cl", "6l", 0.0136, 0.3682, 0.3261]], "relaxed_in": "r²SCAN+U+rVV10 (U = 1 eV on Cr and 1 eV on V)", "starting_structure": "a calculated one from the Alexandria database"}, "ground_state": {"method": "r²SCAN+U+rVV10", "program": "dft", "energy_above_hull_meV_per_atom": 42, "magnetic_order": "ferromagnetic", "kind_of_order_is_decided_in_this_method": false}, "notes_on_the_results": {"notes": ["Holes, whose edge lies at M: 40.2 mₑ in the ab plane and 91 along c, with a harmonic mean of 49.4. Their density-of-states mass, that of one band with both spins which would hold as many carriers as all their valleys do, is 16.3 mₑ. At the edge's own wavevector, the next band of its spin lies 0.09 eV lower. Among the states within 0.1 eV of the edge, that vertical distance falls to zero. The other spin's edge lies about 2.32 eV lower.", "HSE06 puts the conduction bottom near k = (0.21, 0.21, 0.4), so the electrons' masses may differ from these.", "The gap of these bands, 1.06 eV, is well under HSE06's, 2.00, but HSE06 can overstate the gaps of such compounds, so either may be the nearer.", "The remaining notes are on the crystal's structure and ground state.", "The magnetic order is undecided, since the lowest states are too close to rank with confidence."], "on_the_method": {"known_error": "We have no test on magnets or on bands as narrow as its electrons' and holes', whose masses depend strongly on the functional and the U, and whose real carriers often hop as small polarons."}}, "run_times": {"this_property": ["r²SCAN+U+rVV10 single point with band energies, 6 runs (9 atoms, 192 k-points, spin-polarised): from 14 s (bands at 1 k-point) to 68 s (bands at 320 k-points) on 16 vCPUs (Intel Xeon), summing to 3.5 min.", "BoltzTraP2, band interpolation and Boltzmann transport (9 atoms, 5 bands, 128 irreducible k-points): 5 s on 4 vCPUs (AMD EPYC).", "Together these used 56 vCPU-minutes."]}}